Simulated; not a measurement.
{"formula": "Fr2NaSbBr6", "space_group": "Fm-3m", "property": "spin–orbit splittings at the band edges", "method": {"name": "r²SCAN with spin–orbit coupling", "program": "dft", "known_error": "In our tests on 11 semiconductors with no atom heavier than tellurium, r²SCAN's split-off energies were typically 5% under the measured ones (in Carrier and Wei, arXiv:cond-mat/0403409), while its gaps are usually too narrow, and its spin splittings have had only one test against measurement (Sakano et al., arXiv:1205.3005)."}, "notes": ["The bands, and so the gap, were made self-consistent with spin–orbit coupling, with no atom moved.", "The crystal has an inversion, which with time reversal keeps every level twofold, so no band's spins are split.", "The remaining notes are on the crystal's structure and ground state.", "Nearly all the compounds of Fr from which the hull is built are copies of like elements' compounds, so a missing competing phase is likelier than usual.", "The gap of a halide in r²SCAN+rVV10 is typically 25 to 35% too narrow, by our tests."], "values": {"r²SCAN_gap_without_the_coupling_eV": 2.77, "r²SCAN_gap_with_the_coupling_eV": 2.69, "valence_top_at": "W", "conduction_bottom_at": "L", "valence_spin_splitting_meV": 0, "valence_spin_splitting_coefficient_α_eV_Å": 0, "conduction_spin_splitting_meV": 0, "conduction_spin_splitting_coefficient_α_eV_Å": 0}, "structure": {"cell": {"a": 11.287}, "sites": [["Fr", "8c", 0.25, 0.25, 0.25], ["Na", "4a", 0, 0, 0], ["Sb", "4b", 0.5, 0.5, 0.5], ["Br", "24e", 0.2531, 0, 0]], "relaxed_in": "r²SCAN+rVV10", "starting_structure": "a guess, made by putting other elements into another crystal's structure, with its cell estimated from like compounds, by learned potentials and a fit to DFT's volumes"}, "ground_state": {"method": "r²SCAN+rVV10", "program": "dft", "energy_above_hull_meV_per_atom": 10, "magnetic_order": "none"}, "notes_on_the_results": {"notes": ["Without the coupling, neither edge is a threefold level that lies clear of the other bands, so no split-off energy is given."]}, "run_times": {"this_property": ["r²SCAN single point, 2 runs (10 atoms): 8 s (3×3×3 k-mesh) and 14 s (5×5×5 k-mesh) on 4 vCPUs (Intel Xeon).", "r²SCAN single point with band energies, 2 runs (10 atoms, 3×3×3 k-mesh): 16 s (bands at 13 k-points) and 36 s (bands at 22 k-points) on 4 vCPUs (Intel Xeon).", "r²SCAN+SOC single point with band energies (10 atoms, 3×3×3 k-mesh, with a search for the band edges over many further k-points): 86 s on 16 vCPUs (Intel Xeon).", "Together these used 28 vCPU-minutes."]}}